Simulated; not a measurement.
{"material": "amorphous Si₆₃Sr₃₇ oxide", "family": "silicate glasses and oxynitrides", "design": {"base": "Si", "second": "Sr", "second_percent": 37, "third": null, "third_percent": 0, "fourth": null, "fourth_percent": 0, "nitrogen": 0}, "nominal_atomic_percent": {"O": 61.98, "Si": 23.95, "Sr": 14.07}, "method": "One cell of this glass, which learned potentials quenched from the melt and DFT then relaxed. One cell's values scatter about the glass's. Springs kept the hot anions from pairing. So fast a quench leaves more disorder than a real glass has, and the composition may really crystallise or unmix. VASP then calculated the cells in r²SCAN+rVV10 at one k-point, without spin. A cell counts as relaxed if no force is over 0.15 eV/Å. A learned potential proposes how the ions follow a strain or a field, and directions in which it slides are pinned. That can leave one cell's modulus a fifth too high. The moduli are Voigt's averages, an upper bound. Neighbours are counted within 1.32 times the cation's usual distance to its three nearest anions, and their means are over the cations. The mean bond length averages each kind of bond's median. The formation energy is from the elements' crystals and molecules, whose runs had their own cutoff and k-meshes, with no correction. The electrons' responses are plain r²SCAN's. The spectrum is of independent electrons on a finer mesh, with the empty bands raised by HSE06's shift. Tauc's line is fitted where α is 30,000 to 200,000 per cm, and no gap is given where it ends well below the cells' lowest transitions. The index is at 633 nm, from ε∞ in a finite field, with that spectrum's dispersion.", "check_against_measurements": {"summary": "Against measurements on dense films and bulk glasses of oxides and oxynitrides, this method's mean error, and its root-mean-square error in a change, were: density 1% low and 5% (45 cases); Young's modulus 18% low and 21% (29 cases); index 1% high and 3% (34 cases); dielectric constant κ 3% low and 37% (76 cases); Tauc gap 13% low and 23% (31 cases, and 1 with no value). Over amorphous materials of all sorts, they were 1% high and 2% for 50 bond lengths, and 1% high and 13% for 53 coordination numbers. No formation energy or thermal conductivity was compared.", "properties": {"density": {"bar": "met", "least_change_taken_as_resolved": "12%"}, "Young's modulus": {"bar": "missed, with an error in a change of 21% (23% among films), against a bar of 11% and 64% for predicting no change", "least_change_taken_as_resolved": "26%"}, "refractive index": {"bar": "missed, with an error in a change of 4.1% among films, against a bar of 3.5% and 19% for predicting no change", "least_change_taken_as_resolved": "7%"}, "dielectric constant κ": {"bar": "missed, with an error in a change of 37% (45% among films), against a bar of 15% and 90% for predicting no change", "least_change_taken_as_resolved": "57%"}, "Tauc gap": {"bar": "missed, with an error in a change of 23%, against a bar of 9% and 39% for predicting no change", "least_change_taken_as_resolved": "26%"}, "mean bond length": {"bar": "missed, with an error in a change of 2.7% among films, against a bar of 2% and 22% for predicting no change", "least_change_taken_as_resolved": "4%"}, "mean coordination number": {"bar": "missed, with an error in a change of 13% (15% among films), against a bar of 10% and 69% for predicting no change", "least_change_taken_as_resolved": "17%"}}}, "atoms_in_the_cell": {"O": 62, "Si": 24, "Sr": 14}, "density_g_per_cm3": 3.243, "youngs_modulus_gpa": 59.246, "mean_coordination": 4.974, "mean_bond_length_angstrom": 2.101, "formation_energy_ev_per_atom": -3.152, "static_dielectric_constant": 7.191, "refractive_index": 1.592, "tauc_gap_ev": 6.178, "bulk_modulus_gpa": 40.952, "shear_modulus_gpa": 23.531, "electronic_dielectric_constant": 2.499, "hse06_gap_between_levels_at_gamma_ev": 5.496, "failures": [], "structure_from_the_learned_potential": {"cubic_cell_side_angstrom": 11.447, "positions_angstrom": {"O": [[6.346, 1.364, 9.043], [7.841, 7.208, 2.413], [5.203, 5.828, 2.195], [6.796, 9.369, 8.8], [2.549, 0.348, 0.848], [8.437, 2.723, 9.822], [9.156, 5.204, 10.136], [5.656, 9.425, 5.082], [11.43, 1.986, 6.207], [2.467, 2.759, 10.946], [9.041, 9.188, 6.901], [11.124, 10.881, 8.582], [1.815, 3.048, 4.544], [4.849, 3.399, 10.098], [7.271, 4.001, 2.365], [6.672, 1.664, 3.313], [4.025, 2.251, 7.998], [10.359, 7.484, 10.624], [2.42, 1.09, 6.295], [1.49, 0.667, 9.894], [1.001, 9.819, 5.499], [1.884, 9.639, 9.26], [4.853, 8.85, 2.77], [8.43, 0.082, 4.612], [0.505, 5.21, 3.918], [11.423, 10.254, 11.149], [4.776, 3.222, 1.982], [8.066, 6.765, 7.275], [8.355, 7.675, 4.813], [9.727, 3.823, 7.904], [0.795, 3.342, 2.041], [3.59, 4.972, 0.337], [4.136, 0.839, 10.272], [8.695, 0.569, 8.197], [10.45, 7.542, 3.067], [5.727, 5.722, 6.499], [11.413, 5.211, 0.18], [11.038, 2.475, 11.364], [2.883, 4.776, 2.917], [6.037, 8.241, 11.128], [6.594, 10.785, 1.2], [10.479, 6.976, 6.195], [6.751, 1.972, 0.748], [3.23, 10.495, 4.251], [4.672, 2.298, 5.52], [2.714, 4.752, 9.241], [8.722, 0.676, 2.009], [5.996, 6.808, 8.957], [1.616, 5.341, 6.916], [9.006, 5.304, 3.888], [8.207, 0.328, 10.767], [9.723, 4.037, 1.647], [0.165, 5.613, 9.107], [2.565, 8.123, 11.335], [4.232, 8.768, 9.283], [7.191, 4.607, 8.455], [3.469, 7.975, 4.943], [2.256, 7.228, 8.68], [4.62, 11.356, 7.021], [1.042, 9.797, 2.791], [9.061, 2.643, 3.815], [0.992, 0.599, 4.119]], "Si": [[1.456, 4.113, 3.335], [7.535, 0.531, 0.803], [4.275, 9.2, 4.227], [6.281, 2.707, 2.121], [1.283, 1.712, 5.319], [5.833, 8.349, 9.547], [9.044, 6.947, 3.457], [6.708, 5.999, 7.726], [4.118, 4.741, 1.873], [2.726, 8.329, 9.791], [11.131, 3.736, 0.864], [9.064, 7.682, 6.349], [10.619, 5.944, 10.36], [8.802, 4.008, 2.938], [2.665, 1.139, 10.942], [8.243, 1.229, 3.537], [4.048, 1.316, 6.57], [0.71, 10.653, 9.777], [3.388, 4.013, 10.513], [8.637, 4.122, 8.996], [1.581, 10.471, 4.131], [7.921, 1.243, 9.406], [1.639, 5.74, 8.455], [4.886, 1.946, 9.336]], "Sr": [[0.934, 7.411, 4.75], [11.021, 2.003, 8.875], [9.176, 9.499, 9.479], [5.853, 6.771, 4.287], [10.772, 4.542, 5.95], [0.376, 8.165, 1.069], [3.046, 9.618, 6.965], [3.808, 4.3, 6.435], [4.352, 9.859, 0.711], [10.395, 11.08, 6.256], [6.882, 6.185, 0.456], [0.232, 0.525, 1.535], [7.248, 9.587, 3.139], [6.886, 10.715, 6.784]]}}, "structure_relaxed_by_dft": {"cubic_cell_side_angstrom": 11.399, "positions_angstrom": {"O": [[6.316, 1.283, 8.955], [7.856, 7.231, 2.349], [5.107, 5.796, 2.447], [6.812, 9.36, 8.832], [2.5, 0.533, 0.938], [8.323, 2.691, 9.831], [9.107, 5.168, 10.062], [5.662, 9.321, 5.083], [0.022, 1.996, 6.118], [2.517, 2.919, 10.913], [9.047, 9.146, 6.899], [11.263, 10.818, 8.453], [1.891, 2.969, 4.403], [4.907, 3.419, 9.951], [7.154, 4.01, 2.423], [6.602, 1.648, 3.352], [3.955, 2.168, 7.972], [10.391, 7.441, 10.479], [2.44, 1.036, 6.187], [1.503, 0.777, 9.907], [0.986, 9.686, 5.369], [2.117, 9.753, 9.319], [4.861, 8.75, 2.763], [8.4, 0.081, 4.63], [0.397, 5.066, 3.919], [0.026, 10.217, 11.045], [4.668, 3.205, 2.052], [8.007, 6.721, 7.16], [8.402, 7.706, 4.757], [9.641, 3.717, 7.874], [0.639, 3.21, 2.021], [3.881, 5.054, 0.289], [4.13, 0.906, 10.319], [8.735, 0.523, 8.234], [10.491, 7.484, 3.021], [5.566, 5.843, 6.676], [11.324, 5.178, 0.203], [10.925, 2.453, 11.231], [2.658, 4.797, 2.667], [5.833, 8.35, 11.161], [6.451, 10.789, 1.255], [10.467, 6.917, 6.197], [6.662, 1.999, 0.783], [3.243, 10.405, 4.203], [4.712, 2.313, 5.529], [2.83, 4.908, 9.182], [8.635, 0.667, 2.028], [6.232, 6.775, 9.161], [1.619, 5.328, 6.86], [8.943, 5.317, 3.854], [8.121, 0.299, 10.772], [9.571, 3.992, 1.585], [0.183, 5.428, 9.072], [2.62, 8.032, 11.257], [4.251, 8.507, 9.05], [7.149, 4.54, 8.364], [3.459, 7.892, 4.949], [2.004, 7.32, 8.622], [4.619, 11.265, 6.948], [1.13, 9.753, 2.637], [8.992, 2.657, 3.817], [0.967, 0.538, 4.061]], "Si": [[1.359, 4.023, 3.254], [7.426, 0.547, 0.836], [4.283, 9.097, 4.219], [6.185, 2.703, 2.174], [1.31, 1.682, 5.219], [5.833, 8.345, 9.565], [9.053, 6.948, 3.395], [6.695, 6.0, 7.795], [4.073, 4.745, 1.908], [2.761, 8.288, 9.714], [10.988, 3.684, 0.822], [9.062, 7.652, 6.313], [10.575, 5.877, 10.285], [8.71, 4.01, 2.919], [2.66, 1.284, 10.964], [8.181, 1.233, 3.561], [4.054, 1.282, 6.517], [0.825, 10.669, 9.723], [3.505, 4.11, 10.429], [8.565, 4.055, 8.973], [1.594, 10.374, 4.03], [7.883, 1.196, 9.399], [1.619, 5.751, 8.397], [4.879, 1.919, 9.284]], "Sr": [[0.985, 7.247, 4.761], [11.01, 1.989, 8.779], [9.253, 9.476, 9.407], [5.932, 6.735, 4.448], [10.634, 4.481, 5.935], [0.422, 8.079, 1.005], [2.99, 9.576, 6.903], [3.808, 4.28, 6.488], [4.191, 9.917, 0.837], [10.406, 11.005, 6.174], [6.595, 6.264, 0.535], [0.161, 0.522, 1.496], [7.201, 9.552, 3.113], [6.886, 10.645, 6.78]]}}, "run_times": ["melt and quench on the learned potential PET-MAD-S 1.6 (with VASP's single points, to correct its pressure), 6 runs (100 atoms): 5,838 to 7,046 s each on 4 vCPUs (AMD EPYC).", "r²SCAN+rVV10 relaxation in VASP, 6 runs (100 atoms): 543 to 1,785 s each on 16 vCPUs (AMD EPYC, Intel Xeon).", "r²SCAN response to a field in VASP, 4 runs (100 atoms): 1,488 to 2,584 s each on 16 vCPUs (AMD EPYC).", "r²SCAN+rVV10 force constants in VASP, 4 runs (100 atoms): 424 to 772 s each on 16 vCPUs (AMD EPYC, Intel Xeon).", "r²SCAN+rVV10 elastic constants in VASP, 6 runs (100 atoms): 705 to 1,456 s each on 16 vCPUs (AMD EPYC, Intel Xeon).", "HSE06 levels in VASP, 4 runs (100 atoms): 185 to 322 s each on 16 vCPUs (AMD EPYC, Intel Xeon).", "r²SCAN optical spectrum in VASP, 4 runs (100 atoms): 550 to 1,134 s each on 16 vCPUs (AMD EPYC).", "r²SCAN response to a field in VASP (again, by damped steps, as the Born charges had missed their sum rule) (100 atoms): 1,092 s on 16 vCPUs (Intel Xeon)."]}